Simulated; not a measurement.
{"reaction": "InMe2(dmp) + H2O → InMe2(OH) + NMe2Pr", "what": "Exchange of dmp in (3-dimethylaminopropyl)dimethylindium (DADI) with H2O, in the gas", "ligands": {"Me": "methyl", "dmp": "3-dimethylaminopropyl", "OH": "hydroxo"}, "about": "Each species is calculated as one uncharged molecule in vacuum, in its lowest form found, whatever its form in a real solid, liquid or vapour. Molecules are chosen to fill series, and some have never been made.", "series": ["Exchange of X in InMe2X with H2O, in the gas", "Exchange of dmp in InMe2(dmp) with a co-reactant, in the gas"], "method": {"program": "The DFT code, in Gaussian basis sets, with all electrons and scalar relativity (X2C).", "structures": "Shapes, conformers and spins were searched with the learned potential OrbMol-v2. The lowest few of each spin were then relaxed in PBE0-D3(BJ), which also gave the harmonic vibrations. That used x2c-TZVPPall on C and H, and the energies' basis on other atoms.", "energies": "Single points on those structures, each with a search for lower electronic states, in x2c-TZVPPall (quadruple zeta from K on) with added diffuse functions, and with no counterpoise correction. Open shells are unrestricted, and so is a singlet where that lowers it. Each species has the spin that is lowest in ωB97M-V, which is the main method. ωB97M(2) is a double hybrid.", "CCSD(T)": "On restricted Hartree–Fock orbitals, in x2c-TZVPPall, plus MP2's change on going to x2c-QZVPPall with added diffuse functions. Hf to Hg instead have cc-pwCVTZ-PP and cc-pwCVQZ-PP, with core potentials. The valence is correlated, with any shells just under it, and the rest is frozen. It isn't extrapolated to a complete basis.", "thermal_terms": "An ideal gas at 1 bar, of rigid rotors with PBE0-D3(BJ)'s unscaled harmonic vibrations. The entropy of modes under about 100 cm⁻¹ is damped by Grimme's formula. Only one conformer counts, so entropies and free energies of floppy molecules are rough. All the methods share these terms, and the spin–orbit shift.", "charges_and_bond_orders": "Intrinsic charges and spin populations come from the DFT code's own form of intrinsic atomic orbitals, and bond orders are Wiberg–Mayer indices in similar orbitals.", "spin_orbit_coupling": "Its shift is that of self-consistent two-component PBE0, in a triple-zeta basis with spin–orbit core potentials on heavy atoms. A light degenerate radical has its first-order lowering instead, and a free F, Cl or Br atom has its hydride's shift plus that lowering (an atom's from the DFT code's built-in PBE atom)."}, "check_against_measurements": "This reaction counts as unchecked, as the check had too few cases like it. On 30 measured exchange enthalpies (nearly all the mean, per ligand, of replacing all of a centre's halides, methyls or hydrides with HF or water), ωB97M-V is off by a mean of 5 kJ/mol (11%), and passes the marks that were set beforehand.", "check_of_the_search": "Of 139 random reactions that were searched again, with 2.5 times the effort and other random starts, 0 of 263 species and 2 of 32 saddles came out over 4 kJ/mol lower. The largest fall in a barrier was 41 kJ/mol (13%). The reaction enthalpies moved by a mean of 0.1 kJ/mol (0.04%). That leaves out 1 whose repeat hadn't ended.", "products_less_reactants": {"enthalpy_at_298_K_kJ_per_mol": {"ωB97M-V": 0.9, "PBE0-D3(BJ)": -1.5, "r²SCAN-D4": -10.1, "ωB97M(2)": 0.7, "CCSD(T)": 6.2}, "agreement": "The 5 values disagree on its sign. They span 16 kJ/mol.", "its_parts_kJ_per_mol": {"ωB97M-V electronic energy": -0.1, "spin–orbit shift": 0.1, "PBE0-D3(BJ) zero-point energy": 3.0, "heating to 298 K": -2.1}, "PBE0-D3(BJ)_entropy_at_298_K_J_per_mol_K": 57, "ωB97M-V_Gibbs_energy_at_1_bar_kJ_per_mol": {"298 K": -16, "500 K": -27, "700 K": -37}, "D3(BJ)_dispersion's_part_of_PBE0's_value_kJ_per_mol": 18.2}, "barrier": {"path": "One step, in the reactant's spin, in which one molecule of the co-reactant binds to the centre, and passes a hydrogen to the leaving ligand's donor atom. No other mechanism was searched, and one may be faster. Any complex of the two reactants isn't calculated here. Where a Lewis acid meets a base such as NH3 or H2O, the barrier from their complex can be higher by 100 kJ/mol or more.", "search": "It's the lowest found in 16 tries with the learned potential OrbMol-v2, refined in PBE0-D3(BJ). Only the potential's own saddle, which lies close by, was followed downhill to both sides.", "check_against_measurements": "This kind of step is unchecked, as the check had no such case. A check on 9 measured activation energies (of β-hydride elimination from alkyls of B, Al and Ga, and of the decay of SiH4, Si2H6 and GeH4) missed its marks, as only 5 gave a saddle in PBE0. With ωB97M-V added for such saddles, 9 of the same cases give one, and ωB97M-V is off by a mean of 10 kJ/mol (6.3%), and most on Si2H6, whose saddle lies under its products. Its changes between like molecules are 83% off, and too few are clear for a verdict.", "from_the_separate_reactants_to_the_saddle_without_tunnelling": {"enthalpy_at_298_K_kJ_per_mol": {"ωB97M-V": 73.9, "PBE0-D3(BJ)": 66.6, "r²SCAN-D4": 52.8, "ωB97M(2)": 76.9, "CCSD(T)": 79.5}, "agreement": "The 5 values agree on its sign. They span 27 kJ/mol, or 36% of ωB97M-V's.", "its_parts_kJ_per_mol": {"ωB97M-V electronic energy": 81.4, "spin–orbit shift": 0.3, "PBE0-D3(BJ) zero-point energy": -2.8, "heating to 298 K": -5.0}, "PBE0-D3(BJ)_entropy_at_298_K_J_per_mol_K": -155, "ωB97M-V_Gibbs_energy_at_1_bar_kJ_per_mol": {"298 K": 120, "500 K": 152, "700 K": 183}, "D3(BJ)_dispersion's_part_of_PBE0's_value_kJ_per_mol": -9.2}, "saddle_in_PBE0-D3(BJ)": {"imaginary_wavenumber_cm⁻¹": 1261, "breaking": [{"bond": "O–H", "length_Å": 1.219, "order": 0.4}, {"bond": "In–C", "length_Å": 2.633, "order": 0.27}], "forming": [{"bond": "C–H", "length_Å": 1.417, "order": 0.41}, {"bond": "In–O", "length_Å": 2.257, "order": 0.34}], "moving_hydrogen's_intrinsic_charge_e": 0.29, "centre's_intrinsic_charge_e": 1.02, "atoms_Å": "In 0.000 0.000 0.000; C 1.441 -0.737 -1.423; H 1.638 -1.781 -1.176; H 2.380 -0.191 -1.341; H 1.089 -0.684 -2.455; C -2.092 -0.410 0.339; H -2.584 0.458 0.781; H -2.193 -1.245 1.033; H -2.610 -0.672 -0.585; C 0.343 1.817 1.875; C 0.537 3.096 1.072; C -0.428 3.217 -0.091; N -0.223 2.197 -1.122; C -1.373 2.126 -2.011; C 0.978 2.480 -1.899; H 0.937 1.913 2.795; H -0.697 1.763 2.221; H 1.569 3.184 0.717; H 0.373 3.980 1.699; H -0.369 4.215 -0.551; H -1.447 3.095 0.288; H -1.217 1.342 -2.754; H -2.269 1.887 -1.439; H -1.532 3.077 -2.538; H 0.900 3.459 -2.392; H 1.114 1.712 -2.657; H 1.856 2.480 -1.257; O 1.164 -0.679 1.810; H 0.878 0.505 1.859; H 0.687 -1.158 2.491"}}, "rates": {"method": "Transition-state theory for this one path, with no tunnelling or recrossing, for a free precursor molecule in 100 Pa of the co-reactant. It's capped where the step or its reverse would outrun the collisions of hard spheres 5 Å across. Where the two bind by over about 90 kJ/mol, most of the precursor can be held as their complex, and reacts more slowly than this. It's the forward rate alone, in the high-pressure limit, so a small molecule at a reactor's pressure can be far slower, and a surface far faster. The rates aren't checked against measurements, and an error of 10 kJ/mol changes one 8-fold at 300 °C. The methods share their entropies, whose error can be tenfold too, and isn't in the spread.", "200 °C": {"log10_of_the_rate_per_s": {"ωB97M-V": -6.3, "PBE0-D3(BJ)": -5.5, "r²SCAN-D4": -4.0, "ωB97M(2)": -6.6, "CCSD(T)": -6.9}, "spread_across_methods_in_powers_of_ten": 2.9, "in_ωB97M-V": {"set_by": "the saddle", "ΔH_kJ_per_mol": 74, "log10_of_the_prefactor_of_exp(−ΔH/RT)_per_s": 1.9}}, "300 °C": {"log10_of_the_rate_per_s": {"ωB97M-V": -4.8, "PBE0-D3(BJ)": -4.1, "r²SCAN-D4": -2.9, "ωB97M(2)": -5.1, "CCSD(T)": -5.3}, "spread_across_methods_in_powers_of_ten": 2.4, "in_ωB97M-V": {"set_by": "the saddle", "ΔH_kJ_per_mol": 75, "log10_of_the_prefactor_of_exp(−ΔH/RT)_per_s": 2.0}}, "400 °C": {"log10_of_the_rate_per_s": {"ωB97M-V": -3.7, "PBE0-D3(BJ)": -3.1, "r²SCAN-D4": -2.1, "ωB97M(2)": -3.9, "CCSD(T)": -4.1}, "spread_across_methods_in_powers_of_ten": 2.1, "in_ωB97M-V": {"set_by": "the saddle", "ΔH_kJ_per_mol": 76, "log10_of_the_prefactor_of_exp(−ΔH/RT)_per_s": 2.2}}}, "species": [{"species": "InMe2(dmp)", "name": "(3-dimethylaminopropyl)dimethylindium (DADI)", "formula": "C7H18InN", "spin": "singlet", "starts_relaxed": {"by the learned potential": 24, "by DFT, until clearly higher": 1}, "in_PBE0-D3(BJ)": {"bonds_to_the_centre": [{"ligand": "Me", "count": 2, "distances_Å": {"In–C": 2.176}, "bond_order": 0.83, "relaxed_force_constant_N_per_m": 178, "ligand's_intrinsic_charge_e": -0.36}, {"ligand": "dmp", "count": 1, "binds": "by 2 of its 2 possible donor atoms", "distances_Å": {"In–C": 2.196, "In–N": 2.426}, "sum_of_those_bonds'_orders": 1.1, "ligand's_intrinsic_charge_e": -0.16}], "angles_degrees": {"C–In–C": [119, 120], "C–In–N": [81, 101]}, "centre's_charge_e": {"intrinsic": 0.88, "Bader": 1.26}, "dipole_moment_D": 3.26, "highest_filled_level_eV": -6.17, "orbital_gap_eV": 5.82, "zero_point_energy_kJ_per_mol": 626.5, "entropy_at_298_K_J_per_mol_K": 488, "strongest_harmonic_infrared_bands_[cm⁻¹,km/mol]": [[716, 55], [3003, 116], [3021, 89], [3042, 55], [3129, 73]], "atoms_Å": "In 0.000 0.000 0.000; C 1.605 -1.017 -1.061; H 1.815 -1.979 -0.589; H 2.527 -0.433 -1.053; H 1.329 -1.215 -2.099; C -2.015 -0.818 -0.120; H -2.750 -0.123 0.290; H -2.079 -1.745 0.453; H -2.291 -1.049 -1.151; C 0.456 1.481 1.556; C 0.700 2.809 0.846; C -0.303 3.053 -0.271; N -0.245 2.022 -1.318; C -1.458 2.028 -2.123; C 0.920 2.203 -2.176; H 1.318 1.201 2.162; H -0.399 1.567 2.233; H 1.715 2.839 0.436; H 0.638 3.665 1.530; H -0.168 4.046 -0.725; H -1.311 3.022 0.152; H -1.403 1.243 -2.878; H -2.323 1.834 -1.489; H -1.597 2.992 -2.632; H 0.873 3.164 -2.706; H 0.964 1.396 -2.907; H 1.834 2.171 -1.586"}}, {"species": "H2O", "name": "water", "formula": "H2O", "smiles": "O", "spin": "singlet"}, {"species": "InMe2(OH)", "name": "hydroxodimethylindium", "formula": "C2H7InO", "spin": "singlet", "starts_relaxed": {"by the learned potential": 24, "by DFT, until clearly higher": 1}, "in_PBE0-D3(BJ)": {"bonds_to_the_centre": [{"ligand": "Me", "count": 1, "distances_Å": {"In–C": 2.148}, "bond_order": 0.84, "relaxed_force_constant_N_per_m": 192, "ligand's_intrinsic_charge_e": -0.31}, {"ligand": "Me", "count": 1, "distances_Å": {"In–C": 2.138}, "bond_order": 0.86, "relaxed_force_constant_N_per_m": 200, "ligand's_intrinsic_charge_e": -0.3}, {"ligand": "OH", "count": 1, "distances_Å": {"In–O": 2.01}, "bond_order": 0.78, "relaxed_force_constant_N_per_m": 268, "ligand's_intrinsic_charge_e": -0.52}], "angles_degrees": {"C–In–C": [138], "C–In–O": [109, 114]}, "centre's_charge_e": {"intrinsic": 1.13, "Bader": 1.39}, "dipole_moment_D": 2.46, "highest_filled_level_eV": -7.47, "orbital_gap_eV": 6.7, "zero_point_energy_kJ_per_mol": 220.1, "entropy_at_298_K_J_per_mol_K": 373, "strongest_harmonic_infrared_bands_[cm⁻¹,km/mol]": [[355, 80], [568, 105], [722, 42], [744, 40], [769, 87]], "atoms_Å": "In 0.000 0.000 0.000; C 0.606 -0.623 -1.964; H -0.047 -1.399 -2.360; H 1.626 -1.007 -1.922; H 0.592 0.234 -2.638; C -1.430 -0.590 1.475; H -1.963 0.295 1.820; H -2.142 -1.318 1.090; H -0.903 -1.023 2.327; O 1.038 1.571 0.703; H 1.707 1.903 0.105"}}, {"species": "NMe2Pr", "name": "N,N-dimethylpropylamine", "formula": "C5H13N", "smiles": "CCCN(C)C", "spin": "singlet"}], "run_times": ["search over shapes, conformers and spins, with the learned potential OrbMol-v2, 4 runs (3 to 27 atoms): 13 to 131 s each on 4 vCPUs (AMD EPYC).", "PBE0-D3(BJ) relaxations and vibrations, in the DFT code (27 atoms): 184 s on 16 vCPUs (AMD EPYC).", "single points in four functionals, with PBE0's charges and bond orders, in the DFT code, 2 runs (27 to 30 atoms): 122 to 156 s each on 16 vCPUs (AMD EPYC).", "PBE0-D3(BJ) relaxations and vibrations, in the DFT code, 2 runs (3 to 11 atoms): 7 to 65 s each on 4 vCPUs (AMD EPYC).", "single points in four functionals, with PBE0's charges and bond orders, in the DFT code, 2 runs (3 to 11 atoms): 13 to 70 s each on 4 vCPUs (AMD EPYC).", "PBE0-D3(BJ) relaxations and vibrations, in the DFT code (19 atoms): 74 s on 8 vCPUs (AMD EPYC).", "single points in four functionals, with PBE0's charges and bond orders, in the DFT code (19 atoms): 62 s on 8 vCPUs (AMD EPYC).", "PBE0 single points without and with spin–orbit coupling, in the DFT code, 2 runs (27 to 30 atoms): 22 to 31 s each on 8 vCPUs (AMD EPYC).", "CCSD(T) in a triple-zeta basis, and MP2 in a quadruple-zeta one, in the DFT code, 2 runs (27 to 30 atoms): 31 to 40 s each on one H200.", "PBE0 single points without and with spin–orbit coupling, in the DFT code, 3 runs (3 to 19 atoms): 3 to 15 s each on 4 vCPUs (AMD EPYC).", "CCSD(T) in a triple-zeta basis, and MP2 in a quadruple-zeta one, in the DFT code (3 atoms): 3 s on 4 vCPUs (AMD EPYC).", "CCSD(T) in a triple-zeta basis, and MP2 in a quadruple-zeta one, in the DFT code, 2 runs (11 to 19 atoms): 15 to 155 s each on 16 vCPUs (AMD EPYC).", "search for the saddle point, with the learned potential OrbMol-v2 (30 atoms): 580 s on 4 vCPUs (AMD EPYC).", "PBE0-D3(BJ) saddle search and vibrations, in the DFT code (30 atoms): 150 s on 16 vCPUs (AMD EPYC)."]}